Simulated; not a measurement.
{"formula": "LiCu(SO4)F", "space_group": "C2/c", "property": "lattice thermal conductivity", "of": {"temperature_K": 600}, "method": {"name": "the phonons' Boltzmann equation with three-phonon, four-phonon and isotope scattering but none by spins, and wave-like tunnelling between branches, on forces from r²SCAN", "program": "The DFT code, phono3py 4.13 and FourPhonon 1.3, with our own scripts for the force constants", "known_error": "In our tests near 300 K, some in PBEsol, crystals that were too anharmonic for this method or had imaginary modes came out at 0.3 to 4 times the measured value."}, "notes": ["The crystal is taken as perfectly ordered, and any mixing of its elements on one kind of site, as in a solid solution, would usually lower the conductivity, and greatly if their masses differ widely.", "Wavevectors q are in the reciprocal axes of the conventional cell.", "The remaining notes are on the crystal's structure and ground state.", "r²SCAN can choose the wrong magnetic order, or give one to a crystal that really has none."], "caution": "Some of these results are doubtful; see the notes after them.", "structure": {"cell": {"a": 12.795, "b": 6.103, "c": 10.077, "beta": 117.19}, "sites": [["Li", "8f", 0.0445, 0.2313, 0.4947], ["Cu", "8f", 0.1417, 0.0982, 0.8318], ["S", "8f", 0.1707, 0.412, 0.2923], ["O", "8f", 0.0852, 0.4474, 0.1378], ["O", "8f", 0.1402, 0.2188, 0.3577], ["O", "8f", 0.1759, 0.4023, 0.8907], ["O", "8f", 0.209, 0.1224, 0.6935], ["F", "8f", 0.0275, 0.0866, 0.902]], "relaxed_in": "r²SCAN", "starting_structure": "a calculated one from the Materials Project"}, "values": {"conductivity_W_per_m_K": null}, "ground_state": {"method": "r²SCAN", "program": "dft", "energy_above_hull_meV_per_atom": 4, "magnetic_order": "antiferromagnetic"}, "notes_on_the_results": {"notes": ["The conductivity isn't settled, since at 600 K the calculated widths of its phonons are on average 36.3% of their frequencies, counting none as over 100%, and we trust this perturbation theory only up to 8%. Without four-phonon scattering, whose calculated rates are unsure once they are so high, the mean width would be 11.4%. The fitted force constants give no imaginary phonon.", "The solution itself came to 0.96 W/(m K), as a mean over directions. That and the figures below may be far off, and count as no values. In our tests, crystals that were too anharmonic mostly came out at 0.4 to 0.9 times their measured conductivities, but CuI at 4 times. The force constants were fitted to the forces in 36 randomly displaced supercells, with Born charges found by perturbation theory with PBEsol+U, on the crystal as relaxed in that, with a U of 7 eV on Cu.", "By direction, the solution came to 0.99 W/(m K) along a, 1.12 along b and 0.92 along c, and its principal values are 0.70, 1.06 and 1.12. The lowest lies 25° from the normal to a and b.", "The forces are those of the antiferromagnetic state that was calculated, at 0 K. Its spins then have less symmetry than the crystal, so the fit averages the force constants over their domains, and misses the harmonic forces by 0.5%. Heat that the spins carry is left out, and so is their scattering of phonons. That scattering would lower the lattice's part, above all where the spins are disordered. In our test at 300 K, MnF₂, MnO and MnTe, and NiO and Fe₂O₃ with a U, came out at 0.7 to 1.4 times their measured conductivities, but Cr₂O₃ at 3.4 times.", "The heat capacity is 3.34 MJ/(m³ K). In displacements as large as classical thermal motion's, the cubic forces are 21% of the harmonic ones. The strongest bonds set that figure, which says little of a loosely held atom. Over all the modes, most of which carry little heat, the phonons' widths are on average 36.3% of their frequencies, and would be 11.4% without four-phonon scattering. Four-phonon collisions make 49% of the scattering of those that carry the heat.", "Half of the heat is carried by phonons below 69 cm⁻¹, and nine tenths below 659, in a spectrum that reaches 1257 and whose widest gap runs from 669 to 994. Half is carried by free paths of over 0.78 nm, in modes that hold 1.0% of the heat capacity. Half is carried by phonons that are faster than 2.7 km/s, and half by those that live longer than 0.28 ps. These medians follow whichever modes still carry the heat, so more scattering can raise them.", "By frequency, in steps of 200 cm⁻¹ from zero, the shares of the heat are 67, 18, 5, 1, 0 and 8%, with 1% above 1200. By branch, counted from the lowest at each wavevector, the first 6 carry 12, 24, 15, 3, 3 and 2%, and the other 90 together 41%.", "These are the 8 modes with the largest shares of the heat on this mesh of 210 wavevectors, each with its number of equivalent wavevectors, its frequency, speed and lifetime, and their joint share: branch 2 at q = (0, 0, 1/5), ×2, 21 cm⁻¹, 3.2 km/s, 5.1 ps, 4.8%; branch 3 at q = (0, 1/7, 0), ×2, 61 cm⁻¹, 7.4 km/s, 0.57 ps, 3.1%; branch 3 at q = (1/3, 0, 0), ×2, 50 cm⁻¹, 5.0 km/s, 1.1 ps, 2.8%; branch 2 at q = (1/3, 1/7, −1/5), ×4, 48 cm⁻¹, 3.8 km/s, 0.92 ps, 2.3%; branch 3 at q = (0, 0, 1/5), ×2, 32 cm⁻¹, 4.1 km/s, 1.5 ps, 2.3%; branch 1 at q = (1/3, 0, −1/5), ×2, 22 cm⁻¹, 2.4 km/s, 3.1 ps, 2.0%; branch 2 at q = (0, 1/7, 1/5), ×4, 33 cm⁻¹, 3.2 km/s, 1.2 ps, 1.9%; branch 2 at q = (1/3, 0, 0), ×2, 30 cm⁻¹, 3.0 km/s, 1.9 ps, 1.9%. The modes nearest Γ also stand for the longer waves that the mesh misses, so their shares, and those of the lowest frequencies, depend on the mesh. The four-phonon rates are sampled at random, so the lifetime and share of a mode that is scattered mostly that way can be far off.", "It would be 29% higher without four-phonon scattering, the same with one isotope of each element, and the same by relaxation times, which treat every collision as resisting the flow. Tunnelling between modes gives 79% of it, or 0.76 W/(m K), which is left out of the shares of the heat above. Our own correction for the longest sound waves, which phono3py's mesh samples poorly, gives 3% of the conductivity. In grains of 100 nm, whose walls scatter every phonon, it is 0.96 W/(m K), or 100% as much. That includes 0.76 W/(m K) of tunnelling, which was calculated again with the walls' scattering added to the modes' widths. Of the heat in those grains, tunnelling aside, half is carried below 70 cm⁻¹ and nine tenths below 664, and the lowest three branches carry 50%. With tunnelling, the conductivity within such a grain is 0.99 W/(m K) along a, 1.12 along b and 0.91 along c. Tunnelling isn't calculated again for the mean values without four-phonon scattering and with one isotope of each element, but is held at 0.76 W/(m K).", "By the fitted force constants, the lowest optical mode at Γ is 63 cm⁻¹, moving the atoms mostly along a, with 45% of its kinetic energy on Cu, 29% on O, 14% on S and 10% on F; and the lowest mode of the waves that double the cell, at q = (0, 0, 1/2), is 38 cm⁻¹, moving the atoms mostly along b, with 35% of its kinetic energy on Cu, 35% on O and 17% on S. Under 40 cm⁻¹ the fit can be off by tens of cm⁻¹, and can hide a weak instability. A mode can be low because its atoms are heavy, so these shares needn't show which atom is held most loosely.", "At 600 K its phonons are strongly damped. Heat then also shifts their frequencies, which is left out, and can change the value by a third or more. The widths and the four-phonon share may be too high, and the conductivity too low, since the crystal has stiff bonds, with phonons up to 1257 cm⁻¹, and where such bonds swing, as in a molecular ion, this method can overstate four-phonon scattering.", "A separate calculation of its harmonic spectrum, by frozen waves, found no imaginary mode at its own wavevectors.", "The remaining notes are on the crystal's structure and ground state.", "Without a U, the gap in r²SCAN of a compound with moments on an open d shell can be several times too narrow."]}, "run_times": {"this_property": ["Drawing of randomly displaced supercells: 7 s on 4 vCPUs (Intel Xeon).", "r²SCAN single point, 40 runs (spin-polarised): from 48 s (256 atoms, 2 k-points) to 5.8 min (320 atoms, 2×2×2 k-mesh) on 16 vCPUs, summing to 75 min.", "PBEsol+U single point, 3 runs (64 atoms, spin-polarised): from 25 s (18 k-points) to 77 s (60 k-points) on 16 vCPUs (AMD EPYC), summing to 2.1 min.", "PBEsol+U search for the lowest filling of the orbitals (64 atoms, 6 k-points, spin-polarised, light settings): 60 s on 16 vCPUs (AMD EPYC).", "PBEsol+U relaxation (64 atoms, 18 k-points, spin-polarised, 7 steps): 63 s on 16 vCPUs (AMD EPYC).", "PBEsol+U single point with band energies, 3 runs (64 atoms, 60 k-points, spin-polarised): from 1.9 min (bands at 15 k-points) to 3.8 min (bands at 70 k-points) on 16 vCPUs (AMD EPYC), summing to 9.4 min.", "PBEsol+U DFPT permittivity and Born charges with their ground state (64 atoms, 30 k-points, further k-points of its own for the field's response, spin-polarised): 5.3 min on 16 vCPUs (AMD EPYC).", "phono3py and FourPhonon, phonon Boltzmann transport with three-phonon scattering and randomly sampled four-phonon processes, after a fit of force constants to given forces (32 atoms, 210 three-phonon q-points): 19 min on 16 vCPUs (AMD EPYC).", "Together these used 30 vCPU-hours."]}}